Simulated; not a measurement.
{"formula": "EuTc(PO4)2", "space_group": "C2/m", "property": "plasma frequency and Fermi velocity", "method": {"name": "r²SCAN", "program": "The DFT code and BoltzTraP2 26.3.1", "known_error": "In our tests on 28 metals, its plasma frequencies missed the measured ones by 13% in the median and were mostly too high, most of all in the magnets Fe and FeSn, at 1.7 and 2.6 times the measured."}, "notes": ["BoltzTraP2 interpolated the bands from 2695 irreducible k-points. The sums over the Fermi surface are at 300 K, without spin–orbit coupling. The plasma frequency is Drude's, unscreened. All electrons are taken to have one mean free path λ, which isn't calculated. Correlations that make electrons heavier are left out.", "r²SCAN puts europium's filled 4f states too high, so the real crystal may be a semiconductor, with no Fermi surface.", "These are the figures of the magnetic order that is given, and can change much with that order.", "The remaining notes are on the crystal's structure and ground state.", "r²SCAN can make the volume of a compound of divalent Eu 5% too small.", "r²SCAN can give a metal moments that are too large, or that the real one lacks, and can choose the wrong order."], "caution": "Some of these results are doubtful; see the notes after them.", "values": {"plasma_frequency_eV": 0.56, "rms_fermi_velocity_1e5_m_per_s": 0.74, "resistivity_times_mean_free_path_1e-16_ohm_m2": 134, "lowest_plasma_frequency_eV": 0.1, "highest_plasma_frequency_eV": 0.8, "resistivity_times_mean_free_path_along_best_axis_1e-16_ohm_m2": 58.5, "resistivity_times_mean_free_path_along_worst_axis_1e-16_ohm_m2": null, "spin_polarisation_of_current_percent": 100}, "structure": {"cell": {"a": 8.013, "b": 5.269, "c": 7.254, "beta": 93.06}, "sites": [["Eu", "2a", 0, 0, 0], ["Tc", "2c", 0, 0, 0.5], ["P", "4i", 0.3677, 0, 0.7209], ["O", "4i", 0.2438, 0, 0.5542], ["O", "4i", 0.2967, 0, 0.91], ["O", "8j", 0.0205, 0.2587, 0.2925]], "relaxed_in": "r²SCAN", "starting_structure": "a calculated one from the Open Quantum Materials Database"}, "ground_state": {"method": "r²SCAN", "program": "dft", "energy_above_hull_meV_per_atom": 0, "magnetic_order": "ferrimagnetic", "kind_of_order_is_decided_in_this_method": false}, "notes_on_the_results": {"notes": ["The plasma frequency is 0.80 eV along c, 0.54 along b and 0.10 normal to the bc plane, with a root mean square of 0.56.", "The resistivity times λ is 58.5 × 10⁻¹⁶ Ω m² along c, 196 along b and 4300 normal to the bc plane, with a harmonic mean of 134. A product of over 999 isn't given as a value, since it is only rough, and the k-mesh's noise can make it far too low.", "The mean plasma frequency is 0.56 eV for the majority spin and 0.00 eV for the minority spin, which add in squares. In these sums the two spins have 0.28 and 0.00 states per eV and atom. With one relaxation time, the current's spin polarisation is 100%, in favour of the majority spin.", "A plasma frequency under 0.2 eV may be mostly the k-mesh's noise.", "In this method it has few carriers, whose number rests on a slight overlap of the bands, so these figures are only rough.", "The remaining notes are on the crystal's structure and ground state.", "The magnetic order is undecided, since the lowest states are too close to rank with confidence.", "r²SCAN puts europium's filled 4f states too high, which often closes a gap, and then makes its magnetic order unreliable. In that functional the crystal's electrons nearly fill whole bands, so the real one may well be a semiconductor."]}, "run_times": {"this_property": ["r²SCAN single point with band energies, 9 runs (12 atoms, 576 k-points, spin-polarised): from 13 s (bands at 134 k-points) to 57 s (bands at 899 k-points) on 16 vCPUs, summing to 5.3 min.", "BoltzTraP2, band interpolation and Boltzmann transport, 4 runs (12 atoms, 5 bands): from 2 s (134 irreducible k-points) to 35 s (2,695 irreducible k-points) on 4 vCPUs (AMD EPYC), summing to 46 s.", "Together these used 88 vCPU-minutes."]}}